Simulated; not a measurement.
{"formula": "Cu2ZnSiSe4", "space_group": "I-4", "property": "Seebeck coefficient against doping and temperature", "of": {"carriers": "holes"}, "method": {"name": "Boltzmann equation at a constant relaxation time, on r²SCAN's bands with spin–orbit coupling", "program": "The DFT code and BoltzTraP2 26.3.1", "known_error": "In our only tests with gaps over 1 eV in r²SCAN, on three oxides and TiCoSb, whose gaps reach 2.2 eV, it fell short of all 14 measured coefficients, typically by a third."}, "notes": ["BoltzTraP2 interpolated the bands from 245 k-points that symmetry leaves distinct, and misses further points near the edges by about 1 meV.", "Each mass is that of one parabolic band with as many holes and the same conductivity or Seebeck coefficient.", "The values without an axis are for grains of all orientations side by side.", "While one sign of carrier conducts, the coefficient depends on how the relaxation time changes with energy, and not on its length. The second set of values has scattering in proportion to the density of states, which in doped crystals missed measurements by more, nearly always falling short, and sometimes had the wrong sign.", "Doping only moves the Fermi level in the static crystal's bands, which is crude at 10²¹ per cm³. Phonon drag and polarons are left out, and whether the crystal can be so doped or so heated isn't calculated.", "The remaining notes are on the crystal's structure and ground state.", "r²SCAN puts Cu's and Ag's filled d levels too high, so such a compound's gap is typically 0.6 to 1.1 eV too narrow, and can close."], "caution": "Some of these results are doubtful; see the notes after them.", "values": {"net_doping_per_cm3": [1e+18, 1e+19, 1e+20, 1e+21], "seebeck_coefficient_microvolt_per_K": {"300 K": [556, 363, 194, 78], "600 K": [690, 492, 301, 138], "900 K": [728, 558, 362, 181]}, "seebeck_coefficient_with_scattering_by_density_of_states_microvolt_per_K": {"300 K": [431, 242, 100, 30], "600 K": [574, 378, 195, 61], "900 K": [-70, 442, 263, 99]}, "seebeck_coefficient_by_axis_microvolt_per_K": {"a": {"300 K": [565, 370, 196, 79], "600 K": [692, 495, 303, 140], "900 K": [728, 560, 365, 183]}, "c": {"300 K": [542, 351, 192, 76], "600 K": [686, 488, 298, 135], "900 K": [726, 554, 358, 176]}}, "conductivity_over_relaxation_time_1e18_per_ohm_m_s": {"300 K": [0.031, 0.31, 2.9, 26], "600 K": [0.027, 0.27, 2.6, 23], "900 K": [0.022, 0.22, 2.2, 19]}, "conductivity_over_relaxation_time_by_axis_1e18_per_ohm_m_s": {"a": {"300 K": [0.028, 0.28, 2.8, 24], "600 K": [0.025, 0.25, 2.5, 22], "900 K": [0.021, 0.21, 2.1, 19]}, "c": {"300 K": [0.037, 0.36, 3.3, 28], "600 K": [0.03, 0.3, 2.9, 25], "900 K": [0.024, 0.24, 2.4, 21]}}, "undoped_seebeck_coefficient_microvolt_per_K": {"600 K": -663, "900 K": -442}, "undoped_seebeck_coefficient_with_scattering_by_density_of_states_microvolt_per_K": {"600 K": -898, "900 K": -578}, "undoped_seebeck_coefficient_by_axis_microvolt_per_K": {"a": {"600 K": -679, "900 K": -453}, "c": {"600 K": -630, "900 K": -420}}, "undoped_conductivity_over_relaxation_time_1e18_per_ohm_m_s": {"600 K": 0.00012, "900 K": 0.0086}, "undoped_conductivity_over_relaxation_time_by_axis_1e18_per_ohm_m_s": {"a": {"600 K": 0.00012, "900 K": 0.0086}, "c": {"600 K": 0.00012, "900 K": 0.0086}}, "undoped_carriers_of_each_sign_per_cm3": {"600 K": 620000000000000.0, "900 K": 5.1e+16}, "fermi_level_below_the_valence_band_top_eV": {"300 K": [-0.09, -0.03, 0.05, 0.18], "600 K": [-0.26, -0.14, -0.01, 0.15], "900 K": [-0.46, -0.28, -0.1, 0.1]}, "conductivity_mass_in_electron_masses": {"300 K": [0.91, 0.91, 0.96, 1.1], "600 K": [1.1, 1.1, 1.1, 1.2], "900 K": [1.3, 1.3, 1.3, 1.5]}, "seebeck_mass_in_electron_masses": {"300 K": [1.6, 1.7, 2.0, 2.7], "600 K": [2.3, 2.3, 2.4, 2.7], "900 K": [2.6, 2.6, 2.6, 2.7]}, "highest_power_factor_over_relaxation_time_1e10_W_per_m_K2_s": {"300 K": 16, "600 K": 43, "900 K": 63}, "doping_at_that_power_factor_per_cm3": {"300 K": 8e+20, "600 K": 1e+21, "900 K": 1e+21}, "seebeck_coefficient_at_that_power_factor_microvolt_per_K": {"300 K": 88, "600 K": 138, "900 K": 181}, "with_a_coefficient_of_at_least_100_microvolt_per_K": {"highest_power_factor_over_relaxation_time_1e10_W_per_m_K2_s": {"300 K": 15}, "doping_at_that_power_factor_per_cm3": {"300 K": 6e+20}, "seebeck_coefficient_at_that_power_factor_microvolt_per_K": {"300 K": 101}}, "gap_of_these_bands_eV": 1.09}, "structure": {"cell": {"a": 5.56, "c": 10.938}, "sites": [["Cu", "2a", 0, 0, 0], ["Cu", "2c", 0, 0.5, 0.25], ["Zn", "2b", 0, 0, 0.5], ["Si", "2d", 0, 0.5, 0.75], ["Se", "8g", 0.2368, 0.2553, 0.8709]], "relaxed_in": "r²SCAN", "starting_structure": "a calculated one from the Materials Project"}, "ground_state": {"method": "r²SCAN", "program": "dft", "energy_above_hull_meV_per_atom": 0, "magnetic_order": "none"}, "notes_on_the_results": {"notes": ["The undoped crystal's own electrons and holes change the coefficient by 10 μV/K or more up to 10¹⁸ per cm³ at 900 K, and the second set's often at heavier doping and lower temperature too. Those values hang on the gap, and on giving electrons and holes the same relaxation time. r²SCAN usually makes a gap too narrow. HSE06 gives these bands a gap of 1.87 eV.", "The bands have a gap of 1.09 eV, against a gap of 1.12 eV without spin–orbit coupling.", "Within 0.3 eV of their top, the valence bands have maxima at Γ (one valley), at Γ (one valley, 0.06 eV lower) and at Γ (one valley, 0.17 eV lower).", "The undoped values hang on the gap, and the coefficient above all on the assumption that electrons and holes have the same relaxation time. At 600 and 900 K they hold only for a perfect crystal, since a real one's defects can outnumber so few carriers. At 600 K the coefficient can be tens of μV/K off, since the sums count no state over 18 kT from the Fermi level. At 300 K the gap is too wide for the sums to give them.", "The highest power factor is sought among the dopings of 10¹⁷ to 10²¹ per cm³ that give the coefficient the carriers' own sign, and leave the Fermi level within 0.5 eV of the gap. At 600 and 900 K it is still rising at one of those limits. At 300 K its coefficient is under 100 μV/K in size, so the carriers' own conduction of heat would leave a poor thermoelectric."]}, "run_times": {"this_property": ["r²SCAN+SOC single point with band energies, 4 runs (8 atoms, 4×4×4 k-mesh): from 11 s (bands at 15 k-points) to 31 s (bands at 114 k-points) on 16 vCPUs (AMD EPYC), summing to 88 s.", "BoltzTraP2, band interpolation and Boltzmann transport (8 atoms, 14 bands, 245 irreducible k-points): 23 s on 4 vCPUs (AMD EPYC).", "BoltzTraP2, band interpolation and search for valleys (8 atoms, 14 bands, 245 irreducible k-points): 17 s on 4 vCPUs (AMD EPYC).", "Together these used 26 vCPU-minutes."]}}